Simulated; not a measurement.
{"formula": "La6FeCu2", "space_group": "P2_1/c", "property": "plasma frequency and Fermi velocity", "method": {"name": "r²SCAN", "program": "The DFT code and BoltzTraP2 26.3.1", "known_error": "In our tests on 28 metals, its plasma frequencies missed the measured ones by 13% in the median and were mostly too high, most of all in the magnets Fe and FeSn, at 1.7 and 2.6 times the measured."}, "notes": ["BoltzTraP2 interpolated the bands from 5985 irreducible k-points. The sums over the Fermi surface are at 300 K, without spin–orbit coupling. The plasma frequency is Drude's, unscreened. All electrons are taken to have one mean free path λ, which isn't calculated. Correlations that make electrons heavier are left out.", "The remaining notes are on the crystal's structure and ground state.", "r²SCAN puts the magnetic metals Cr, Fe and Co too low in energy beside many of their compounds, so one that has been made can seem unstable, most of all where that element is among its competing phases."], "structure": {"cell": {"a": 6.933, "b": 7.366, "c": 12.309, "beta": 121.21}, "sites": [["La", "4e", 0.1151, 0.0405, 0.2524], ["La", "4e", 0.2483, 0.7024, 0.0713], ["La", "4e", 0.3608, 0.1935, 0.0613], ["Fe", "2a", 0, 0, 0], ["Cu", "4e", 0.313, 0.0884, 0.7644]], "relaxed_in": "r²SCAN", "starting_structure": "a calculated one from the Alexandria database"}, "values": {"plasma_frequency_eV": 1.85, "rms_fermi_velocity_1e5_m_per_s": 1.95, "resistivity_times_mean_free_path_1e-16_ohm_m2": 30.6, "lowest_plasma_frequency_eV": 1.76, "highest_plasma_frequency_eV": 1.93, "resistivity_times_mean_free_path_along_best_axis_1e-16_ohm_m2": 29.0, "resistivity_times_mean_free_path_along_worst_axis_1e-16_ohm_m2": 33.1}, "ground_state": {"method": "r²SCAN", "program": "dft", "energy_above_hull_meV_per_atom": 127, "magnetic_order": "none", "kind_of_order_is_decided_in_this_method": false}, "notes_on_the_results": {"notes": ["The plasma frequency is 1.93 eV at 8° from the normal to the bc plane, 1.84 along b and 1.76 at 8° from c, with a root mean square of 1.85. On their own k-mesh, these sums have 1.02 states per eV and atom at the Fermi level.", "The resistivity times λ is 29.0 × 10⁻¹⁶ Ω m² at 14° from the normal to the bc plane, 29.9 along b and 33.1 at 14° from c, with a harmonic mean of 30.6."]}, "run_times": {"this_property": ["r²SCAN single point with band energies, 21 runs (18 atoms, 90 k-points): from 48 s (bands at 123 k-points) to 3.2 min (bands at 748 k-points) on 16 vCPUs, summing to 44 min.", "BoltzTraP2, band interpolation and Boltzmann transport, 5 runs (18 atoms, 13 bands): from 2 s (123 irreducible k-points) to 29 s (2,170 irreducible k-points) on 4 vCPUs (AMD EPYC), summing to 43 s.", "BoltzTraP2, band interpolation and Boltzmann transport (18 atoms, 13 bands, 5,985 irreducible k-points): 96 s on 32 vCPUs (AMD EPYC).", "Together these used 13 vCPU-hours."]}}